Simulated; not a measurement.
{"material": "P6₃/mcm Ti₅Si₃(10-10) on I4₁/amd Sn(101)", "family": "joints between two conductors", "design": {"substrate": "Sn", "film": "Ti5Si3", "fit": 1}, "method": "One abrupt interface between two stoichiometric slabs in vacuum, at 0 K, with the film strained to the substrate. Indices are on the axes of each space group's standard setting. Each crystal was relaxed beforehand in r²SCAN+rVV10 in VASP. The learned potential PET-MAD ranked its faces and endings, and with D3 chose the arrangement, and but for magnetic metals and some other magnets set the film's thinning and inner displacements and each slab's far face, which DFT holds as they are. r²SCAN+rVV10 in our DFT code (PAW, 480 eV, dipole correction) relaxed up to 6 Å on each side of the interface, and the same atoms of each slab alone, for up to three pairs of endings. The values are those of the pair with the highest work of separation less the cost of its two cuts, which is the potential's less what the bare slabs gain in DFT.", "check_against_measurements": {"summary": "The works were compared with published values for 30 pairs. The 6 pairs of solid elements, whose values rest on estimated surface energies, were 0.27 J/m² off (root mean square), but the 24 of a metal on a carbide, nitride or boride, mostly measured as liquid drops and then raised by 28% (the median by which the solid metals' calculated surface energies exceed their liquids' measured surface tensions), were 1.3 J/m² too high on average, and their differences hardly beat predicting none (1.15 against 1.26 J/m²). The work functions of 41 faces, nearly all of elements, were 0.31 eV off, and 0.11 eV too low on average. Works between other compounds, and the distance, are unchecked. About a fifth of the library was added after this comparison: most of its magnets, ordered alloys and semimetals, every crystal of over 24 atoms, and those with Pr, Nd or a noble gas.", "properties": {"work of separation": {"bar": "missed, with an error in a change of 1.18 J/m², against a bar of 0.45 and 1.44 for predicting no change", "least_change_taken_as_resolved": "1.45 J/m²"}, "contact potential": {"bar": "missed, with an error in a change of 0.41 eV, against a bar of 0.30 and 0.82 for predicting no change", "least_change_taken_as_resolved": "0.45 eV"}}}, "warnings": ["Nothing tests how far the two crystals would react in time, or whether this interface could be grown. Other faces, endings or oxygen contents can give very different values."], "caution": "Some of these results are doubtful; see the notes after them.", "substrate": {"formula": "Sn", "space_group": "I4_1/amd", "lattice_lengths_A": [5.836, 5.836, 3.185], "face": "(101)", "cells_in_the_ending": 1, "outer_planes_before_relaxing": "Sn, Sn at 0.7 Å, Sn at 2.8 Å", "bare_work_function_eV": 4.19}, "film": {"formula": "Ti5Si3", "space_group": "P6_3/mcm", "lattice_lengths_A": [7.44, 7.44, 5.104], "face": "(10-10)", "cells_in_the_ending": 1, "outer_planes_before_relaxing": "Ti₂, Ti₂ at 0.5 Å, Si₂ at 0.9 Å, Si₂ at 2.3 Å", "on_the_relaxed_bare_face": "each element's outermost atom lies at a depth of 0.0 Å for Ti and 0.4 Å for Si", "note": "The lattice lengths are the unstrained crystal's, and the bare levels the strained film's.", "bare_work_function_eV": 3.65}, "fit": "2 cells of Ti₅Si₃(10-10) on 4 of Sn(101), with [1-21-3] along [1-1-1], in 77.6 Å² and 104 atoms; the film is strained by +4.3% and −2.0% in the plane and −0.5% along its normal", "values": {"work_of_separation_J_per_m2": 2.82, "shortest_distance_across_A": 2.67, "contact_potential_eV": -0.53}, "standard_errors": {}, "definitions": {"work_of_separation_J_per_m2": "The energy to part the interface into two relaxed slabs, with the film still strained.", "shortest_distance_across_A": "The shortest distance between an atom of the substrate and one of the film.", "contact_potential_eV": "The film's work function less the substrate's, on the bare faces that join."}, "search": ["the learned potential PET-MAD, with D3's dispersion, relaxed 30 placings of 3 pairs of endings, and has a work of separation of 2.92 J/m² for this one", "Sn ends, before relaxing and in one cell of its face, in Sn, Sn at 0.7 Å, Sn at 2.8 Å", "Ti₅Si₃ ends, before relaxing and in one cell of its face, in Ti₂, Ti₂ at 0.5 Å, Si₂ at 0.9 Å, Si₂ at 2.3 Å"], "other_endings": ["in the same DFT with Ti₅Si₃ ending in Ti₂Si₂, Ti₂ at 1.6 Å, Ti₂ at 2.1 Å, Si₂ at 2.5 Å, which ranks 0.74 J/m² behind: contact potential −0.16 eV and work of separation 2.11 J/m², with a bare work function of 4.02 eV for Ti₅Si₃ and Si–Sn nearest across (its joined cell's furthest atom, of Sn, moved 1.76 Å; less sure, for a rearranged joined cell)", "in the same DFT with Ti₅Si₃ ending in Si₂, Ti₂ at 0.4 Å, Ti₂ at 0.9 Å, Ti₂Si₂ at 2.5 Å, which ranks 0.90 J/m² behind: contact potential +0.47 eV and work of separation 1.96 J/m², with a bare work function of 4.66 eV for Ti₅Si₃ and Si–Sn nearest across (its joined cell's furthest atom, of Sn, moved 1.10 Å)"], "bonding": "shortest distance across 2.67 Å (Si–Sn, the film's atom first); contacts within 1.17 times their covalent radii and 0.7 Å of both atoms' shortest: Si–Sn 5.2 per nm² at 2.67–2.80 Å, Ti–Sn 33.5 per nm² at 2.78–3.31 Å", "structure": {"cell_A": [[-8.847, 0.0, 0.0], [3.277, -8.773, 0.0], [0.0, 0.0, 38.4]], "symbols": "Sn Sn Sn Sn Sn Sn Sn Sn Sn Sn Sn Sn Sn Sn Sn Sn Sn Sn Sn Sn Sn Sn Sn Sn Sn Sn Sn Sn Sn Sn Sn Sn Sn Sn Sn Sn Sn Sn Sn Sn Ti Ti Si Si Ti Ti Ti Ti Si Si Si Si Ti Ti Ti Ti Ti Ti Si Si Ti Ti Ti Ti Si Si Si Si Ti Ti Ti Ti Ti Ti Si Si Ti Ti Ti Ti Si Si Si Si Ti Ti Ti Ti Ti Ti Si Si Ti Ti Ti Ti Si Si Si Si Ti Ti Ti Ti", "substrate_atoms": 40, "positions_from_the_learned_potential_A": [[-0.46, -0.41, 6.89], [-3.28, -2.88, 7.5], [-1.58, -1.39, 9.56], [-4.36, -3.82, 10.22], [-2.7, -2.37, 12.35], [-0.49, -0.43, 13.05], [-3.76, -3.3, 15.13], [-1.58, -1.37, 15.75], [-3.66, -2.07, 18.62], [-0.39, -1.36, 18.63], [-5.46, -4.8, 6.89], [0.57, -7.27, 7.5], [-6.58, -5.77, 9.56], [-0.51, -8.21, 10.22], [1.15, -6.76, 12.35], [-5.49, -4.82, 13.05], [-0.11, -7.77, 15.33], [2.17, -5.97, 15.66], [-0.4, -7.81, 18.24], [2.25, -6.34, 18.69], [-4.89, -0.41, 6.89], [-7.7, -2.88, 7.5], [-6.0, -1.39, 9.56], [0.07, -3.82, 10.22], [-7.13, -2.37, 12.35], [-4.92, -0.43, 13.05], [0.35, -3.63, 15.38], [-6.24, -1.73, 15.64], [-0.41, -4.43, 18.19], [-6.36, -3.28, 18.26], [-1.04, -4.8, 6.89], [-3.85, -7.27, 7.5], [-2.15, -5.77, 9.56], [-4.93, -8.21, 10.22], [-3.28, -6.76, 12.35], [-1.06, -4.82, 13.05], [-4.46, -7.86, 15.21], [-2.41, -5.84, 15.75], [-6.52, -0.15, 18.21], [-3.06, -5.84, 18.71], [1.68, -6.02, 31.42], [-2.48, -6.15, 31.42], [-0.36, -4.44, 31.51], [-0.43, -7.73, 31.51], [-1.97, -3.35, 29.91], [-2.1, -0.06, 29.91], [-1.79, -8.29, 29.36], [-0.4, -6.09, 29.39], [-2.94, -5.85, 29.0], [2.15, -6.33, 29.0], [-0.88, -4.12, 27.62], [0.1, -8.06, 27.62], [-4.82, -6.09, 27.22], [-3.43, -3.9, 27.25], [-1.82, -6.6, 26.71], [1.03, -5.58, 26.71], [-1.17, -3.82, 25.11], [0.38, -8.36, 25.11], [-6.2, -6.75, 25.13], [-3.44, -5.43, 25.13], [1.01, -5.57, 23.59], [-1.8, -6.62, 23.6], [-2.03, -1.71, 23.03], [2.64, -8.29, 22.99], [0.06, -8.05, 22.61], [-0.85, -4.14, 22.61], [2.12, -6.31, 21.37], [-2.9, -5.87, 21.38], [-1.8, -8.28, 20.72], [-0.39, -6.09, 20.73], [-2.1, -0.01, 20.44], [-1.94, -3.41, 20.43], [-4.38, -1.64, 31.42], [0.31, -1.76, 31.42], [-6.42, -0.05, 31.51], [-6.49, -3.35, 31.51], [-4.75, -7.74, 29.91], [-4.89, -4.45, 29.91], [1.0, -3.9, 29.36], [-6.46, -1.7, 29.39], [-0.16, -1.46, 29.0], [-3.91, -1.95, 29.0], [-3.67, -8.51, 27.62], [-5.97, -3.67, 27.62], [-2.03, -1.7, 27.22], [2.64, -8.28, 27.25], [-7.88, -2.22, 26.71], [-5.03, -1.19, 26.71], [-3.96, -8.21, 25.11], [-5.68, -3.98, 25.11], [-3.42, -2.36, 25.13], [-0.65, -1.04, 25.13], [-5.05, -1.18, 23.57], [-7.86, -2.23, 23.59], [-4.81, -6.09, 23.03], [-3.43, -3.89, 22.99], [-6.0, -3.69, 22.61], [-3.64, -8.5, 22.61], [-3.91, -1.92, 21.32], [-0.12, -1.49, 21.34], [1.01, -3.9, 20.73], [-6.45, -1.71, 20.83], [-4.86, -4.4, 20.42], [-4.77, -7.79, 20.4]], "relaxed_positions_A": [[-0.46, -0.41, 6.89], [-3.28, -2.88, 7.5], [-1.58, -1.39, 9.56], [-4.36, -3.82, 10.22], [-2.7, -2.37, 12.35], [-0.49, -0.43, 13.05], [-3.72, -3.3, 15.09], [-1.54, -1.39, 15.72], [-3.59, -2.17, 18.57], [-0.49, -1.17, 18.54], [-5.46, -4.8, 6.89], [0.57, -7.27, 7.5], [-6.58, -5.77, 9.56], [-0.51, -8.21, 10.22], [1.15, -6.76, 12.35], [-5.49, -4.82, 13.05], [-0.09, -7.77, 15.32], [2.23, -6.01, 15.68], [-0.4, -7.88, 18.24], [2.23, -6.32, 18.69], [-4.89, -0.41, 6.89], [-7.7, -2.88, 7.5], [-6.0, -1.39, 9.56], [0.07, -3.82, 10.22], [-7.13, -2.37, 12.35], [-4.92, -0.43, 13.05], [0.38, -3.65, 15.39], [-6.19, -1.75, 15.65], [-0.41, -4.29, 18.22], [-6.34, -3.25, 18.3], [-1.04, -4.8, 6.89], [-3.85, -7.27, 7.5], [-2.15, -5.77, 9.56], [-4.93, -8.21, 10.22], [-3.28, -6.76, 12.35], [-1.06, -4.82, 13.05], [-4.39, -7.88, 15.15], [-2.39, -5.83, 15.76], [-6.56, -0.15, 18.25], [-3.02, -5.82, 18.71], [1.7, -6.02, 31.47], [-2.47, -6.14, 31.47], [-0.35, -4.43, 31.56], [-0.42, -7.73, 31.56], [-1.95, -3.35, 29.96], [-2.09, -0.05, 29.96], [-1.78, -8.28, 29.4], [-0.39, -6.08, 29.44], [-2.93, -5.84, 29.05], [2.16, -6.33, 29.05], [-0.87, -4.12, 27.66], [0.11, -8.05, 27.66], [-4.81, -6.09, 27.27], [-3.41, -3.89, 27.3], [-1.81, -6.6, 26.76], [1.04, -5.57, 26.76], [-1.18, -3.82, 25.14], [0.41, -8.35, 25.14], [-6.18, -6.74, 25.16], [-3.43, -5.43, 25.16], [1.03, -5.54, 23.62], [-1.8, -6.63, 23.62], [-2.02, -1.7, 23.02], [2.65, -8.28, 23.01], [0.08, -8.01, 22.64], [-0.84, -4.16, 22.63], [2.1, -6.32, 21.37], [-2.86, -5.86, 21.38], [-1.8, -8.26, 20.75], [-0.38, -6.09, 20.68], [-2.11, -0.0, 20.48], [-1.92, -3.38, 20.46], [-4.37, -1.63, 31.47], [0.32, -1.75, 31.47], [-6.41, -0.04, 31.56], [-6.48, -3.34, 31.56], [-4.74, -7.73, 29.96], [-4.88, -4.44, 29.96], [1.01, -3.89, 29.4], [-6.45, -1.7, 29.44], [-0.15, -1.46, 29.05], [-3.9, -1.94, 29.05], [-3.66, -8.5, 27.66], [-5.96, -3.67, 27.66], [-2.02, -1.7, 27.27], [2.65, -8.28, 27.3], [-7.87, -2.21, 26.76], [-5.02, -1.18, 26.76], [-3.96, -8.21, 25.14], [-5.66, -3.95, 25.14], [-3.4, -2.35, 25.15], [-0.65, -1.05, 25.16], [-5.03, -1.16, 23.58], [-7.86, -2.24, 23.59], [-4.81, -6.08, 23.02], [-3.42, -3.89, 23.0], [-5.99, -3.66, 22.63], [-3.63, -8.5, 22.63], [-3.92, -1.91, 21.3], [-0.11, -1.48, 21.3], [1.04, -3.92, 20.76], [-6.44, -1.7, 20.83], [-4.84, -4.43, 20.44], [-4.77, -7.74, 20.41]], "largest_force_eV_per_A": 0.025}, "notes_on_the_results": {"warnings": ["The joined cell has rearranged, moving an atom of Sn in Sn by 2.7 Å, and another search could end elsewhere."]}, "run_times": ["structure search with the learned potential PET-MAD and D3 (104 atoms): 217 s on 16 vCPUs (Intel Xeon).", "r²SCAN+rVV10 relaxation of a slab in our DFT code, 7 runs (40 to 104 atoms): 73 to 310 s each on 16 vCPUs (AMD EPYC, Intel Xeon).", "r²SCAN+rVV10 single point of a slab in our DFT code, 7 runs (40 to 104 atoms): 58 to 263 s each on 16 vCPUs (Intel Xeon)."]}